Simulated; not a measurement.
{"formula": "YHfPd2", "space_group": "R-3m", "property": "plasma frequency and Fermi velocity", "method": {"name": "r²SCAN", "program": "The DFT code and BoltzTraP2 26.3.1", "known_error": "In our tests on 28 metals, its plasma frequencies missed the measured ones by 13% in the median and were mostly too high, most of all in the magnets Fe and FeSn, at 1.7 and 2.6 times the measured."}, "notes": ["BoltzTraP2 interpolated the bands from 781 irreducible k-points. The sums over the Fermi surface are at 300 K, without spin–orbit coupling. The plasma frequency is Drude's, unscreened. All electrons are taken to have one mean free path λ, which isn't calculated. Correlations that make electrons heavier are left out."], "structure": {"cell": {"a": 4.597, "c": 13.57}, "sites": [["Y", "3a", 0, 0, 0], ["Hf", "3b", 0, 0, 0.5], ["Pd", "6c", 0, 0, 0.2177]], "relaxed_in": "r²SCAN", "starting_structure": "a calculated one from the Alexandria database"}, "values": {"plasma_frequency_eV": 4.16, "rms_fermi_velocity_1e5_m_per_s": 4.48, "resistivity_times_mean_free_path_1e-16_ohm_m2": 13.8, "lowest_plasma_frequency_eV": 3.36, "highest_plasma_frequency_eV": 4.5, "resistivity_times_mean_free_path_along_best_axis_1e-16_ohm_m2": 12.1, "resistivity_times_mean_free_path_along_worst_axis_1e-16_ohm_m2": 19.1}, "ground_state": {"method": "r²SCAN", "program": "dft", "energy_above_hull_meV_per_atom": 96, "magnetic_order": "none"}, "notes_on_the_results": {"notes": ["The plasma frequency is 4.50 eV in the ab plane and 3.36 along c, with a root mean square of 4.16. On their own k-mesh, these sums have 0.68 states per eV and atom at the Fermi level.", "The resistivity times λ is 12.1 × 10⁻¹⁶ Ω m² in the ab plane and 19.1 along c, with a harmonic mean of 13.8."]}, "run_times": {"this_property": ["r²SCAN single point with band energies, 4 runs (4 atoms, 675 k-points): from 19 s (bands at 111 k-points) to 27 s (bands at 288 k-points) on 4 vCPUs (Intel Xeon), summing to 85 s.", "r²SCAN single point with band energies (4 atoms, 675 k-points, bands at 781 k-points): 7 s on 16 vCPUs (Intel Xeon).", "BoltzTraP2, band interpolation and Boltzmann transport, 3 runs (4 atoms, 3 bands): from 3 s (111 irreducible k-points) to 4 s (781 irreducible k-points) on 4 vCPUs (AMD EPYC), summing to 10 s.", "Together these used 8.2 vCPU-minutes."]}}